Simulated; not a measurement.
{"formula": "Gd2Mn3Cu9P7", "space_group": "P-6", "property": "Mössbauer parameters", "of": {"nucleus": "155Gd"}, "method": {"name": "r²SCAN", "program": "dft", "known_error": "In our tests its isomer shifts missed 17 measured ones by 0.02 mm/s on average, of a range of 0.7."}, "notes": ["The parameters are for atoms at rest. Velocities are for the γ ray of 86.5 keV. The coupling is eQVzz, for the ground level's tabulated quadrupole moment Q of +1270 mb (Stone, IAEA, INDC(NDS)-0833, 2021). A site's number counts its element's sites in the structure's order.", "The isomer shift is against a source in SmPd₃, from the density at the nucleus by a straight line that is fitted to the measured shifts of 17 sites. Thirteen of those sites are in closely related silicides, and none is in an oxide. In our tests on three metals, Vzz was 0.4 to 1.6 times the measured one.", "Spin–orbit coupling is left out, which can move the gradients at and beside Gd. In our tests it moved some heavy elements' by next to nothing, and Bi's in Bi₂Se₃ by over half.", "The gradients are those of the magnetic state, whose order, uneven filling of the orbitals or slight distortion can give a site a gradient or an asymmetry that the structure's symmetry forbids.", "The remaining notes are on the crystal's structure and ground state.", "r²SCAN can give a metal moments that are too large, or that the real one lacks, and can choose the wrong order."], "caution": "The crystal's structure or ground state is in some doubt; see the notes after the results.", "values": {"sites": {"Gd1": {"isomer_shift_mm_per_s": 0.65, "quadrupole_coupling_mm_per_s": -3.13, "Vzz_1e21_V_per_m2": -7.11, "asymmetry": 0.05, "Vzz_axis": "along c"}, "Gd2": {"isomer_shift_mm_per_s": 0.66, "quadrupole_coupling_mm_per_s": -2.11, "Vzz_1e21_V_per_m2": -4.8, "asymmetry": 0.2, "Vzz_axis": "along c"}}, "mean_isomer_shift_mm_per_s": 0.66}, "structure": {"cell": {"a": 9.539, "c": 3.792}, "sites": [["Gd", "1a", 0, 0, 0], ["Gd", "1d", "1/3", "2/3", 0.5], ["Mn", "3j", 0.4466, 0.206, 0], ["Cu", "3j", 0.0948, 0.7203, 0], ["Cu", "3k", 0.0435, 0.2854, 0.5], ["Cu", "3k", 0.5015, 0.4497, 0.5], ["P", "1f", "2/3", "1/3", 0.5], ["P", "3j", 0.082, 0.4582, 0], ["P", "3k", 0.2473, 0.2078, 0.5]], "relaxed_in": "r²SCAN", "starting_structure": "a measured one from the Crystallography Open Database"}, "ground_state": {"method": "r²SCAN", "program": "dft", "energy_above_hull_meV_per_atom": 0, "magnetic_order": "ferrimagnetic", "kind_of_order_is_decided_in_this_method": false}, "notes_on_the_results": {"notes": ["No hyperfine field is given, since in our tests at Eu and Gd its contact part was 3 to 8 times the whole measured field.", "The remaining notes are on the crystal's structure and ground state.", "The magnetic order is undecided, since the lowest states are too close to rank with confidence.", "A non-collinear magnetic order, of which none was calculated, is likely to be lower.", "In its magnetic order, a distortion shifts atoms by up to 0.04 Å, which is averaged out in the structure that is given."]}, "run_times": {"this_property": ["r²SCAN single point with electric field gradients, 2 runs (21 atoms, spin-polarised): 4.5 min (294 k-points) and 10 min (624 k-points) on 16 vCPUs (AMD EPYC)."]}}